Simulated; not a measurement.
{"formula": "ScHfIrGa", "space_group": "P4mm", "property": "relaxed structure and formation energy", "method": {"name": "r²SCAN", "program": "dft", "known_error": "On alloys and other crystals with few anions or none in our tests, it missed measured formation enthalpies by 0.05 eV per atom and volumes by 1.5% on average. Its competing phases and elements may have used any of our builds. Put on one zero, their energies agreed within 0.13 meV per atom in nine of ten, but about one magnetic run in fifty ended in another state."}, "notes": ["DFT took every step of the relaxation. No distortion of lower symmetry was looked for, except any that an order of spins or orbitals brings, so the crystal may be unstable against one.", "The values with spin–orbit coupling rest on a further run, with no atom moved. All the others leave it out.", "The hull is built from a list of measured and predicted phases of these elements, in the same method. Most of those were relaxed by a learned potential and then loosely by DFT, which in a few left the potential's cell as it was.", "In our tests the cohesive energies of 22 transition metals missed by 0.4 eV per atom on average, and a compound carries its elements' errors in proportion.", "The states at the Fermi level are averaged over about 0.1 eV.", "The formation energy is relative to hcp Sc (ferromagnetic in r²SCAN, unlike the real metal; the moments lower that metal by about 40 meV per Sc atom), hcp Hf, fcc Ir and α-Ga.", "Our list of phases has no other structure of this formula, so none was compared."], "caution": "Some of these results are doubtful; see the notes after them.", "structure": {"cell": {"a": 3.331, "c": 6.412}, "sites": [["Sc", "1a", 0, 0, 0], ["Hf", "1a", 0, 0, 0.4828], ["Ir", "1b", 0.5, 0.5, 0.2531], ["Ga", "1b", 0.5, 0.5, 0.7421]], "relaxed_in": "r²SCAN", "before_relaxation": {"source": "a calculated one from the Alexandria database", "space_group": "P4mm", "cell": {"a": 3.338, "c": 6.484}, "sites": [["Sc", "1a", 0, 0, 0], ["Hf", "1a", 0, 0, 0.4818], ["Ir", "1b", 0.5, 0.5, 0.2521], ["Ga", "1b", 0.5, 0.5, 0.743]]}}, "values": {"formation_energy_eV_per_atom": -0.778, "energy_above_hull_meV_per_atom": 101, "cohesive_energy_eV_per_atom": 5.87, "band_gap_eV": 0.0, "states_at_fermi_level_per_eV_per_atom": 0.48, "unenhanced_sommerfeld_coefficient_mJ_per_K2_per_mol_of_atoms": 1.12, "density_g_per_cm3": 11.33, "volume_Å3_per_atom": 17.78, "magnetic_order": "none", "formation_energy_with_spin_orbit_eV_per_atom": -0.774, "band_gap_with_spin_orbit_eV": 0.0, "states_at_fermi_level_with_spin_orbit_per_eV_per_atom": 0.48, "dimensions_of_bonding": 3, "is_polar": true, "nearest_neighbours_Å": {"Hf–Ir": 2.78, "Sc–Ir": 2.86, "Sc–Ga": 2.88}, "neighbours": {"Sc": "4 Ir at 2.86 Å, 4 Ga at 2.88 Å, 2 Hf at 3.10 and 3.32 Å and 4 Sc at 3.33 Å", "Hf": "4 Ir at 2.78 Å, 4 Ga at 2.88 Å, 2 Sc at 3.10 and 3.32 Å and 4 Hf at 3.33 Å", "Ir": "4 Hf at 2.78 Å, 4 Sc at 2.86 Å and 2 Ga at 3.14 and 3.28 Å", "Ga": "4 Sc at 2.88 Å, 4 Hf at 2.88 Å, 2 Ir at 3.14 and 3.28 Å and 4 Ga at 3.33 Å"}, "shortest_distances_of_other_pairs_Å": {"Ir–Ir": 3.33}, "lowest_mixture_of_other_formulas": [{"formula": "Sc2Hf2Ir3", "space_group": "R-3m", "share_of_atoms": 0.525, "formation_energy_eV_per_atom": -1.031, "structure_is_from": "Alexandria"}, {"formula": "Sc3IrGa5", "space_group": "P-62m", "share_of_atoms": 0.225, "formation_energy_eV_per_atom": -0.812, "structure_is_by_analogy": true}, {"formula": "HfGa", "space_group": "I4_1/amd", "share_of_atoms": 0.2, "formation_energy_eV_per_atom": -0.604, "structure_is_by_analogy": true}, {"formula": "ScGa", "space_group": "Cmcm", "share_of_atoms": 0.05, "formation_energy_eV_per_atom": -0.683, "structure_is_from": "the Materials Project"}], "energy_above_that_mixture_meV_per_atom": 101}, "notes_on_the_results": {"notes": ["Started from a learned potential's guess instead, DFT relaxes the crystal into another form, which isn't clearly lower.", "The HfGa in the mixture lies 29 meV per atom below a measured form, which is in space group Pbcm (COD 1522450).", "No lower state came from starting with parallel or opposed spins."]}, "run_times": {"relaxation_and_ground_state": ["The learned potential PET-MAD, first guess at the structure, which DFT may not use (4 atoms): 16 s on 4 vCPUs (AMD EPYC).", "r²SCAN single point, 22 runs: from 6 s (4 atoms, 432 k-points, light settings) to 35 s (8 atoms, 256 k-points, spin-polarised, light settings) on 4 vCPUs (AMD EPYC), summing to 5.9 min.", "r²SCAN relaxation, 3 runs (4 atoms): from 7 s (192 k-points, 4 steps) to 18 s (576 k-points, 6 steps) on 4 vCPUs (AMD EPYC), summing to 39 s.", "r²SCAN relaxation, 2 runs (4 atoms, 6 steps): 18 s (2,800 k-points) and 21 s (2,904 k-points) on 16 vCPUs (AMD EPYC).", "r²SCAN single point with band energies (4 atoms, 576 k-points, bands at 269 k-points): 19 s on 4 vCPUs (AMD EPYC).", "r²SCAN single point with density of states (4 atoms, 2,000 k-points): 22 s on 4 vCPUs (AMD EPYC).", "r²SCAN+SOC single point with density of states (4 atoms, 2,000 k-points): 20 s on 16 vCPUs (AMD EPYC).", "Together these used 46 vCPU-minutes."]}}